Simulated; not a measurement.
{"formula": "Sr2PdZrO6", "space_group": "P2_1/c", "property": "Seebeck coefficient against doping and temperature", "of": {"carriers": "holes"}, "method": {"name": "Boltzmann equation at a constant relaxation time, on r²SCAN's bands with spin–orbit coupling", "program": "The DFT code and BoltzTraP2 26.3.1", "known_error": "In our only tests with gaps over 1 eV in r²SCAN, on three oxides and TiCoSb, whose gaps reach 2.2 eV, it fell short of all 14 measured coefficients, typically by a third. Our checks add no k-points between the lines that a note describes, so a value can occasionally be off by several times what they show, above all where many bands cross near an edge, as in a supercell."}, "notes": ["Each mass is that of one parabolic band with as many holes and the same conductivity or Seebeck coefficient.", "The values without an axis are for grains of all orientations side by side. In so low a symmetry the axes are the conductivity's principal ones, which are found anew at each doping and temperature.", "While one sign of carrier conducts, the coefficient depends on how the relaxation time changes with energy, and not on its length. The second set of values has scattering in proportion to the density of states, which in doped crystals missed measurements by more, nearly always falling short, and sometimes had the wrong sign.", "Doping only moves the Fermi level in the static crystal's bands, which is crude at 10²¹ per cm³. Phonon drag and polarons are left out, and whether the crystal can be so doped or so heated isn't calculated.", "The remaining notes are on the crystal's structure and ground state.", "In our tests on compounds of Rh, Ir, Pd, Pt or Au with oxygen or a halogen, the gap in r²SCAN was typically 30 to 50% narrower than HSE06's, which may itself be too wide."], "caution": "Some of these results are doubtful; see the notes after them.", "structure": {"cell": {"a": 5.691, "b": 5.667, "c": 9.826, "beta": 125.28}, "sites": [["Sr", "4e", 0.2454, 0.0191, 0.7489], ["Pd", "2a", 0, 0, 0], ["Zr", "2d", 0.5, 0, 0.5], ["O", "4e", 0.1907, 0.2287, 0.4712], ["O", "4e", 0.2407, 0.7202, 0.4704], ["O", "4e", 0.3012, 0.0067, 0.2453]], "relaxed_in": "r²SCAN", "starting_structure": "a calculated one from the Alexandria database"}, "values": {"net_doping_per_cm3": [1e+18, 1e+19, 1e+20, 1e+21], "seebeck_coefficient_microvolt_per_K": {"300 K": [752, 554, 359, 180], "600 K": [839, 641, 443, 248], "900 K": [845, 674, 476, 277]}, "seebeck_coefficient_with_scattering_by_density_of_states_microvolt_per_K": {"300 K": [664, 467, 274, 130], "600 K": [792, 594, 397, 214], "900 K": [725, 644, 448, 254]}, "seebeck_coefficient_by_axis_microvolt_per_K": {"best conducting": {"300 K": [748, 550, 355, 183], "600 K": [839, 640, 442, 246], "900 K": [841, 671, 473, 275]}, "second": {"300 K": [755, 557, 363, 177], "600 K": [838, 640, 442, 250], "900 K": [847, 675, 477, 278]}, "third": {"300 K": [754, 555, 359, 182], "600 K": [841, 643, 445, 247], "900 K": [847, 675, 477, 279]}}, "conductivity_over_relaxation_time_1e18_per_ohm_m_s": {"300 K": [0.0068, 0.068, 0.68, 6.6], "600 K": [0.0065, 0.065, 0.65, 6.4], "900 K": [0.0062, 0.062, 0.61, 6.1]}, "conductivity_over_relaxation_time_by_axis_1e18_per_ohm_m_s": {"best conducting": {"300 K": [0.0069, 0.069, 0.68, 6.8], "600 K": [0.0066, 0.066, 0.66, 6.6], "900 K": [0.0064, 0.063, 0.62, 6.2]}, "second": {"300 K": [0.0068, 0.068, 0.68, 6.6], "600 K": [0.0064, 0.064, 0.64, 6.4], "900 K": [0.0062, 0.061, 0.61, 6.1]}, "third": {"300 K": [0.0066, 0.066, 0.66, 6.4], "600 K": [0.0064, 0.064, 0.64, 6.3], "900 K": [0.0062, 0.061, 0.61, 6.0]}}, "undoped_seebeck_coefficient_microvolt_per_K": {"900 K": -761}, "undoped_seebeck_coefficient_with_scattering_by_density_of_states_microvolt_per_K": {"900 K": -928}, "undoped_seebeck_coefficient_by_axis_microvolt_per_K": {"best conducting": {"900 K": -771}, "second": {"900 K": -759}, "third": {"900 K": -753}}, "undoped_conductivity_over_relaxation_time_1e18_per_ohm_m_s": {"900 K": 0.0022}, "undoped_conductivity_over_relaxation_time_by_axis_1e18_per_ohm_m_s": {"best conducting": {"900 K": 0.0024}, "second": {"900 K": 0.0021}, "third": {"900 K": 0.0021}}, "undoped_carriers_of_each_sign_per_cm3": {"900 K": 4.1e+16}, "fermi_level_below_the_valence_band_top_eV": {"300 K": [-0.15, -0.09, -0.03, 0.04], "600 K": [-0.37, -0.25, -0.13, 0.0], "900 K": [-0.6, -0.42, -0.25, -0.06]}, "conductivity_mass_in_electron_masses": {"300 K": [4.2, 4.2, 4.2, 4.3], "600 K": [4.3, 4.3, 4.3, 4.4], "900 K": [4.6, 4.6, 4.6, 4.6]}, "seebeck_mass_in_electron_masses": {"300 K": [7.4, 7.4, 7.5, 8.1], "600 K": [7.3, 7.3, 7.3, 7.2], "900 K": [6.3, 6.3, 6.2, 6.1]}, "highest_power_factor_over_relaxation_time_1e10_W_per_m_K2_s": {"300 K": 22, "600 K": 39, "900 K": 47}, "doping_at_that_power_factor_per_cm3": {"300 K": 1e+21, "600 K": 1e+21, "900 K": 1e+21}, "seebeck_coefficient_at_that_power_factor_microvolt_per_K": {"300 K": 180, "600 K": 248, "900 K": 277}, "gap_of_these_bands_eV": 1.59}, "ground_state": {"method": "r²SCAN", "program": "dft", "energy_above_hull_meV_per_atom": 0, "magnetic_order": "none"}, "notes_on_the_results": {"notes": ["The undoped crystal's own electrons and holes change the coefficient by 10 μV/K or more up to 10¹⁸ per cm³ at 900 K, and the second set's often at heavier doping and lower temperature too. Those values hang on the gap, and on giving electrons and holes the same relaxation time. r²SCAN usually makes a gap too narrow. HSE06 gives these bands a gap of 2.92 eV.", "The bands have a gap of 1.59 eV, against a gap of 1.62 eV without spin–orbit coupling.", "Within 0.3 eV of their top, the valence bands have maxima at the zone-boundary point k = (0.5, 0.5, −0.5) (one valley), at Γ (one valley, 0.04 eV lower), at the zone-boundary point k = (0.5, 0.5, −0.5) (one valley, 0.04 eV lower), at the zone-boundary point k = (0.5, 0.5, −0.5) (one valley, 0.14 eV lower) and further off at other points. Here k is in the reciprocal axes of the conventional cell. Valleys with a barrier of under 15 meV between them count as one. Where two bands cross, the interpolation can make the crossing look like a valley.", "The sums count the calculated bands' states within 1.2 eV of the band edges, with BoltzTraP2's limit on the Fermi function's argument (fd._FD_XMAX) set to 60. For the second set, our script finds the mean squared velocity at each energy in bins of 0.005 meV, on up to eight randomly shifted k-meshes.", "BoltzTraP2 interpolated the bands from 1,600 k-points that symmetry leaves distinct, and misses further points near the edges by about 1 meV. The crystal's lattice planes lie up to 8.0 Å apart, so each k-point near a band edge was put on a line of 12 across the zone, at right angles to those planes. As a check, the sums were repeated with lines of half as many, and with a Fourier series that is smoother from one line to the next, each time with other random shifts. That changes the given tables of Seebeck coefficients and conductivities by 3% or less, with a coefficient's size taken as at least 86 μV/K and at most 500.", "The undoped values hang on the gap, and the coefficient above all on the assumption that electrons and holes have the same relaxation time. At 900 K they hold only for a perfect crystal, since a real one's defects can outnumber so few carriers. At 300 and 600 K so few carriers cross the gap that they aren't given.", "The highest power factor is sought among the dopings of 10¹⁷ to 10²¹ per cm³ that give the coefficient the carriers' own sign, and leave the Fermi level within 0.5 eV of the gap. At 300, 600 and 900 K it is still rising at one of those limits."]}, "run_times": {"this_property": ["r²SCAN+SOC single point with band energies, 4 runs (20 atoms, 36 k-points): from 24 s (bands at 48 k-points) to 94 s (bands at 205 k-points) on 16 vCPUs (AMD EPYC), summing to 3.7 min.", "r²SCAN+SOC single point with band energies, 5 runs (20 atoms, 36 k-points): from 3.0 min to 4.0 min (both of those: bands at 224 k-points) on 16 vCPUs (Intel Xeon), summing to 17 min.", "BoltzTraP2, band interpolation and Boltzmann transport, 3 runs (20 atoms, 17 bands): from 24 s (1,300 irreducible k-points) to 31 s (1,600 irreducible k-points) on 4 vCPUs (AMD EPYC), summing to 84 s.", "BoltzTraP2, band interpolation and search for valleys (20 atoms, 17 bands, 485 irreducible k-points): 4 s on 4 vCPUs (AMD EPYC).", "Together these used 5.5 vCPU-hours."]}}